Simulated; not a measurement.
{"formula": "Nb3Mn", "space_group": "Immm", "property": "electric field gradients and quadrupole couplings", "method": {"name": "r²SCAN", "program": "dft", "known_error": "In our tests on 74 crystals, none a known magnet or with a U, 83 quadrupole couplings lay typically 10% from the measured ones, but small ones can be far off, and in four salts with nearly degenerate d orbitals Fe's Mössbauer splittings were mostly 1.6 to 3 times too large."}, "notes": ["The gradients are for atoms at rest. Vzz is the tensor's principal value of largest size. A coupling is the size of eQVzz/h, for the isotope's tabulated quadrupole moment Q (Stone, IAEA, INDC(NDS)-0833, 2021). A site's number counts its element's sites in the structure's order.", "The gradients are those of the magnetic state, whose order, uneven filling of the orbitals or slight distortion can give a site a gradient or an asymmetry that the structure's symmetry forbids. Where it makes a site's atoms differ, the largest is given. An NQR line leaves out the hyperfine field of that order, which would split it.", "The remaining notes are on the crystal's structure and ground state.", "r²SCAN can give a metal moments that are too large, or that the real one lacks, and can choose the wrong order."], "caution": "Some of these results are doubtful; see the notes after them.", "structure": {"cell": {"a": 3.296, "b": 4.618, "c": 8.868}, "sites": [["Nb", "2a", 0, 0, 0], ["Nb", "4j", 0.5, 0, 0.2498], ["Mn", "2c", 0.5, 0.5, 0]], "relaxed_in": "r²SCAN", "starting_structure": "a calculated one from the Alexandria database"}, "values": {"sites": {"Nb1": {"Vzz_1e21_V_per_m2": 1.37, "asymmetry": 0.03, "Vzz_axis": "at 37° to its shortest bond (to Nb)", "isotope": "93Nb", "quadrupole_coupling_size_MHz": 10.6, "highest_NQR_line_MHz": 1.77}, "Nb2": {"Vzz_1e21_V_per_m2": -2.67, "asymmetry": 0.51, "Vzz_axis": "along a", "isotope": "93Nb", "quadrupole_coupling_size_MHz": 20.7, "highest_NQR_line_MHz": 3.37}, "Mn": {"Vzz_1e21_V_per_m2": 1.81, "asymmetry": 0.35, "isotope": "55Mn", "quadrupole_coupling_size_MHz": 14.4, "highest_NQR_line_MHz": 4.23}}}, "ground_state": {"method": "r²SCAN", "program": "dft", "energy_above_hull_meV_per_atom": 85, "magnetic_order": "antiferromagnetic"}, "notes_on_the_results": {"notes": ["By Löwdin's projections, Nb1's d orbitals hold 4.41 electrons, and dxy + dx²−y² − (dxz + dyz)/2 − dz² is −0.18, with z along the axis of Vzz; Nb2's d orbitals hold 4.42 electrons, and dxy + dx²−y² − (dxz + dyz)/2 − dz² is −0.04, with z along the axis of Vzz. These counts move charge from anions to cations, so they compare only between sites with like neighbours, and to about 0.03 electron. A positive imbalance makes Vzz more positive, but uneven p orbitals, which aren't counted, often outweigh it.", "At Mn, a coarser mesh of k-points may change the gradient by up to a quarter, or by 0.04 × 10²¹ V/m² where it is small.", "The remaining notes are on the crystal's structure and ground state.", "In its magnetic order, a distortion strains the crystal by up to 0.9%, which is averaged out in the structure that is given."]}, "run_times": {"this_property": ["r²SCAN single point with electric field gradients, 2 runs (8 atoms, spin-polarised): 47 s (1,470 k-points) and 79 s (3,200 k-points) on 16 vCPUs (AMD EPYC).", "r²SCAN single point (8 atoms, 675 k-points, spin-polarised): 27 s on 16 vCPUs (AMD EPYC).", "Together these used 41 vCPU-minutes."]}}